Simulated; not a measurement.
{"formula": "Al2O3", "space_group": "Pbcn", "property": "surface energy and band edges", "of": {"face": "(1 0 0)", "termination": "O, with Al at 0.32 Å beneath it as cut"}, "method": {"name": "r²SCAN on a slab, with HSE06 for the band edges that are marked so", "program": "dft", "known_error": "In our tests on ten faces, ionisation energies were on average 0.4 eV off in HSE06 and 0.8 in r²SCAN, and up to 1.1 and 1.7 too low (MgO), and seven faces' affinities 0.3 and 0.4 eV off on average, and up to 0.9 and 1.2; the surface energy is untested."}, "notes": ["The band edges are the crystal's own, and leave out the face's states in the gap.", "The cut breaks 16.9 Al–O (1.91 Å) bonds per nm², for the two new faces together.", "The slab is bare and stoichiometric. A learned potential (PET-OMat) chose its cut and starting positions, from which r²SCAN relaxed it, with its middle held. A reconstruction may have been missed.", "The remaining notes are on the crystal's structure and ground state.", "The gap in r²SCAN is typically 20 to 30% too narrow, by our tests."], "caution": "Some of these results are doubtful; see the notes after them.", "values": {"surface_energy_J_per_m2": 1.59, "ionisation_energy_eV": 7.07, "electron_affinity_eV": 0.5, "ionisation_energy_hse06_eV": 7.79, "electron_affinity_hse06_eV": 0.29, "gap_at_face_eV": 4.85, "filled_surface_states_above_valence_top_eV": 0.72, "empty_surface_states_below_conduction_bottom_eV": 0.99, "tensile_surface_stress_averaged_over_directions_N_per_m": -1.4, "outer_atoms_move_out_from_slab_middle_A": {"O": -0.08}}, "measured": ["Measured on Al2O3 (phase not stated): electron affinity 1.92 eV.", "Measured on Al2O3 (phase not stated): electron affinity 1.35 eV.", "Measured on Al2O3 (phase not stated): mean surface energy 0.905 J/m² (polycrystal).", "Measured on Al2O3 (phase not stated): mean surface energy 0.905 J/m² (face)."], "structure": {"cell": {"a": 7.018, "b": 4.798, "c": 4.939}, "sites": [["Al", "8d", 0.1093, 0.2479, 0.031], ["O", "4c", 0, 0.9501, 0.25], ["O", "8d", 0.1541, 0.393, 0.3981]], "relaxed_in": "r²SCAN", "starting_structure": "a calculated one from the Materials Project", "slab": {"atoms": 60, "thickness_A": 21.1, "surface_cell": {"a": 4.8, "b": 4.94, "gamma": 90.0}}}, "ground_state": {"method": "r²SCAN", "program": "dft", "energy_above_hull_meV_per_atom": 101, "magnetic_order": "none"}, "notes_on_the_results": {"notes": ["The lowest of the face's empty states lies only 1.49 eV under the vacuum level, and so may reach well outside the face.", "The gap is wider than any in our tests, so the band edges may be off by more than in those.", "The remaining notes are on the crystal's structure and ground state.", "The crystal lies 101 meV per atom above another structure of this formula, a measured one (COD 2300448) in space group R-3c."]}, "run_times": {"this_property": ["The learned potential PET-OMat, first guess at the structure, which DFT may not use (20 atoms): 16 s on 4 vCPUs (Intel Xeon).", "The learned potential PET-OMat, screening and relaxations of candidate slabs, 3 runs (at most 128 atoms): from 2.7 min (1 face) to 11 min (12 faces) on 16 vCPUs (AMD EPYC), summing to 17 min.", "r²SCAN relaxation in a fixed cell, 6 runs (cell with vacuum): from 13 s (40 atoms, 16 k-points, 4 steps) to 2.2 min (200 atoms, 6 k-points, 7 steps) on 16 vCPUs (AMD EPYC), summing to 5.3 min.", "r²SCAN single point, 5 runs: from 8 s (20 atoms, 100 k-points) to 27 s (40 atoms, 9 k-points, cell with vacuum) on 4 vCPUs, summing to 78 s.", "r²SCAN single point, 7 runs (cell with vacuum): from 10 s (60 atoms, 6 k-points) to 96 s (200 atoms, 9 k-points) on 16 vCPUs (AMD EPYC), summing to 4.3 min.", "r²SCAN single point with band energies, 3 runs (cell with vacuum): from 53 s (60 atoms, 25 k-points, bands at 28 k-points) to 5.7 min (200 atoms, 9 k-points, bands at 14 k-points) on 16 vCPUs (AMD EPYC), summing to 8.0 min.", "r²SCAN single point with band energies, 2 runs (20 atoms, bands at 1 k-point): 8 s (54 k-points) and 9 s (32 k-points) on 4 vCPUs (AMD EPYC).", "HSE06 single point (20 atoms, 32 k-points): 7 s on 16 vCPUs (AMD EPYC).", "HSE06 single point, 3 runs (cell with vacuum): from 56 s (40 atoms, 9 k-points) to 57 min (120 atoms, 4 k-points) on 16 vCPUs (AMD EPYC), summing to 64 min.", "Together these used 26 vCPU-hours.", "These runs were for 3 cuts of its faces together."]}}